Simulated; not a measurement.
{"reaction": "SnH3Cl → SnH2 + HCl", "what": "Reductive elimination of H–Cl from chlorotrihydridotin, in the gas", "about": "Each species is calculated as one uncharged molecule in vacuum, in its lowest form found, whatever its form in a real solid, liquid or vapour. Molecules are chosen to fill series, and some have never been made.", "series": ["Reductive elimination of H–Cl from MH3Cl, in the gas", "Reductive elimination of H–X from SnH3X, in the gas"], "method": {"program": "The DFT code, in Gaussian basis sets, with all electrons and scalar relativity (X2C).", "structures": "Shapes, conformers and spins were searched with the learned potential OrbMol-v2. The lowest few of each spin were then relaxed in PBE0-D3(BJ), which also gave the harmonic vibrations. That used x2c-TZVPPall on C and H, and the energies' basis on other atoms.", "energies": "Single points on those structures, each with a search for lower electronic states, in x2c-TZVPPall (quadruple zeta from K on) with added diffuse functions, and with no counterpoise correction. Open shells are unrestricted, and so is a singlet where that lowers it. Each species has the spin that is lowest in ωB97M-V, which is the main method. ωB97M(2) is a double hybrid.", "CCSD(T)": "On restricted Hartree–Fock orbitals, in x2c-TZVPPall, plus MP2's change on going to x2c-QZVPPall with added diffuse functions. Hf to Hg instead have cc-pwCVTZ-PP and cc-pwCVQZ-PP, with core potentials. The valence is correlated, with any shells just under it, and the rest is frozen. It isn't extrapolated to a complete basis.", "thermal_terms": "An ideal gas at 1 bar, of rigid rotors with PBE0-D3(BJ)'s unscaled harmonic vibrations. The entropy of modes under about 100 cm⁻¹ is damped by Grimme's formula. Only one conformer counts, so entropies and free energies of floppy molecules are rough. All the methods share these terms, and the spin–orbit shift.", "charges_and_bond_orders": "Intrinsic charges and spin populations come from the DFT code's own form of intrinsic atomic orbitals, and bond orders are Wiberg–Mayer indices in similar orbitals.", "spin_orbit_coupling": "Its shift is that of self-consistent two-component PBE0, in a triple-zeta basis with spin–orbit core potentials on heavy atoms. A light degenerate radical has its first-order lowering instead, and a free F, Cl or Br atom has its hydride's shift plus that lowering (an atom's from the DFT code's built-in PBE atom)."}, "check_against_measurements": "This reaction counts as unchecked, as the check had too few cases like it. On 16 measured enthalpies of reductive elimination (of H2, CH4, SiH4 or a halogen, mostly from groups 13 and 14), ωB97M-V is off by a mean of 11 kJ/mol (3.7%), and passes the marks that were set beforehand.", "check_of_the_search": "Of 139 random reactions that were searched again, with 2.5 times the effort and other random starts, 0 of 263 species and 2 of 32 saddles came out over 4 kJ/mol lower. The largest fall in a barrier was 41 kJ/mol (13%). The reaction enthalpies moved by a mean of 0.1 kJ/mol (0.04%). That leaves out 1 whose repeat hadn't ended.", "products_less_reactants": {"enthalpy_at_298_K_kJ_per_mol": {"ωB97M-V": 161.9, "PBE0-D3(BJ)": 166.2, "r²SCAN-D4": 172.6, "ωB97M(2)": 163.8, "CCSD(T)": 154.0}, "agreement": "The 5 values agree on its sign. They span 19 kJ/mol, or 11% of ωB97M-V's.", "its_parts_kJ_per_mol": {"ωB97M-V electronic energy": 169.8, "spin–orbit shift": -1.2, "PBE0-D3(BJ) zero-point energy": -12.6, "heating to 298 K": 5.9}, "PBE0-D3(BJ)_entropy_at_298_K_J_per_mol_K": 140, "ωB97M-V_Gibbs_energy_at_1_bar_kJ_per_mol": {"298 K": 120, "500 K": 92, "700 K": 64}, "D3(BJ)_dispersion's_part_of_PBE0's_value_kJ_per_mol": 4.4}, "barrier": {"path": "One step, in the reactant's spin, in which a hydrogen moves from the centre to the ligand, which leaves. No other mechanism was searched, and one may be faster.", "search": "It's the lowest found in 16 tries with the learned potential OrbMol-v2, refined in PBE0-D3(BJ). It was followed downhill to both sides in PBE0-D3(BJ) too.", "check_against_measurements": "This reaction counts as unchecked, as the check had too few cases like it. A check on 9 measured activation energies (of β-hydride elimination from alkyls of B, Al and Ga, and of the decay of SiH4, Si2H6 and GeH4) missed its marks, as only 5 gave a saddle in PBE0. With ωB97M-V added for such saddles, 9 of the same cases give one, and ωB97M-V is off by a mean of 10 kJ/mol (6.3%), and most on Si2H6, whose saddle lies under its products. Its changes between like molecules are 83% off, and too few are clear for a verdict.", "from_the_separate_reactants_to_the_saddle_without_tunnelling": {"enthalpy_at_298_K_kJ_per_mol": {"ωB97M-V": 206.8, "PBE0-D3(BJ)": 187.7, "r²SCAN-D4": 179.2, "ωB97M(2)": 210.5, "CCSD(T)": 199.1}, "agreement": "The 5 values agree on its sign. They span 31 kJ/mol, or 15% of ωB97M-V's.", "its_parts_kJ_per_mol": {"ωB97M-V electronic energy": 216.2, "spin–orbit shift": -0.4, "PBE0-D3(BJ) zero-point energy": -9.4, "heating to 298 K": 0.4}, "PBE0-D3(BJ)_entropy_at_298_K_J_per_mol_K": 14, "ωB97M-V_Gibbs_energy_at_1_bar_kJ_per_mol": {"298 K": 203, "500 K": 200, "700 K": 198}, "D3(BJ)_dispersion's_part_of_PBE0's_value_kJ_per_mol": 0.0}, "saddle_in_PBE0-D3(BJ)": {"imaginary_wavenumber_cm⁻¹": 979, "breaking": [{"bond": "Sn–H", "length_Å": 1.821, "order": 0.63}, {"bond": "Sn–Cl", "length_Å": 2.668, "order": 0.67}], "forming": [{"bond": "Cl–H", "length_Å": 1.654, "order": 0.34}], "moving_hydrogen's_intrinsic_charge_e": 0.11, "centre's_intrinsic_charge_e": 0.49, "atoms_Å": "Sn 0.000 0.000 0.000; H -0.197 -0.894 -1.574; H -0.098 1.722 0.040; H -0.877 -0.499 1.399; Cl -1.778 -0.546 -1.913"}}, "rates": {"method": "Transition-state theory for this one path, with no tunnelling or recrossing. It's capped where the step or its reverse would outrun the collisions of hard spheres 5 Å across. It's the forward rate alone, in the high-pressure limit, so a small molecule at a reactor's pressure can be far slower, and a surface far faster. The rates aren't checked against measurements, and an error of 10 kJ/mol changes one 8-fold at 300 °C. The methods share their entropies, whose error can be tenfold too, and isn't in the spread.", "200 °C": {"log10_of_the_rate_per_s": {"ωB97M-V": -9.1, "PBE0-D3(BJ)": -7.0, "r²SCAN-D4": -6.1, "ωB97M(2)": -9.5, "CCSD(T)": -8.3}, "spread_across_methods_in_powers_of_ten": 3.5, "in_ωB97M-V": {"set_by": "the saddle", "ΔH_kJ_per_mol": 206, "log10_of_the_prefactor_of_exp(−ΔH/RT)_per_s": 13.7}}, "300 °C": {"log10_of_the_rate_per_s": {"ωB97M-V": -5.1, "PBE0-D3(BJ)": -3.3, "r²SCAN-D4": -2.6, "ωB97M(2)": -5.4, "CCSD(T)": -4.4}, "spread_across_methods_in_powers_of_ten": 2.8, "in_ωB97M-V": {"set_by": "the saddle", "ΔH_kJ_per_mol": 206, "log10_of_the_prefactor_of_exp(−ΔH/RT)_per_s": 13.7}}, "400 °C": {"log10_of_the_rate_per_s": {"ωB97M-V": -2.2, "PBE0-D3(BJ)": -0.7, "r²SCAN-D4": -0.1, "ωB97M(2)": -2.5, "CCSD(T)": -1.6}, "spread_across_methods_in_powers_of_ten": 2.4, "in_ωB97M-V": {"set_by": "the saddle", "ΔH_kJ_per_mol": 206, "log10_of_the_prefactor_of_exp(−ΔH/RT)_per_s": 13.7}}}, "species": [{"species": "SnH3Cl", "name": "chlorotrihydridotin", "formula": "H3ClSn", "spin": "singlet", "starts_relaxed": {"by the learned potential": 16, "by DFT, until clearly higher": 3}, "in_PBE0-D3(BJ)": {"bonds_to_the_centre": [{"ligand": "H", "count": 3, "distances_Å": {"Sn–H": 1.702}, "bond_order": 0.93, "relaxed_force_constant_N_per_m": 226, "ligand's_intrinsic_charge_e": -0.13}, {"ligand": "Cl", "count": 1, "distances_Å": {"Sn–Cl": 2.336}, "bond_order": 0.83, "relaxed_force_constant_N_per_m": 219, "ligand's_intrinsic_charge_e": -0.41}], "angles_degrees": {"Cl–Sn–H": [106], "H–Sn–H": [113]}, "centre's_charge_e": {"intrinsic": 0.81, "Bader": 1.57}, "dipole_moment_D": 2.49, "highest_filled_level_eV": -8.65, "orbital_gap_eV": 7.62, "zero_point_energy_kJ_per_mol": 55.9, "entropy_at_298_K_J_per_mol_K": 276, "strongest_harmonic_infrared_bands_[cm⁻¹,km/mol]": [[369, 56], [484, 41], [698, 303], [1972, 324]], "atoms_Å": "Sn 0.000 0.000 0.000; H 1.178 -0.951 -0.776; H 0.432 1.644 0.083; H -0.467 -0.635 1.508; Cl -1.901 -0.096 -1.355"}}, {"species": "SnH2", "name": "tin dihydride", "formula": "H2Sn", "spin": "singlet", "spins_tried": ["singlet", "triplet"], "starts_relaxed": {"by the learned potential": 18, "by DFT, until clearly higher": 6}, "in_PBE0-D3(BJ)": {"bonds_to_the_centre": [{"ligand": "H", "count": 2, "distances_Å": {"Sn–H": 1.774}, "bond_order": 0.97, "relaxed_force_constant_N_per_m": 176, "ligand's_intrinsic_charge_e": -0.16}], "angles_degrees": {"H–Sn–H": [91]}, "centre's_charge_e": {"intrinsic": 0.32, "Bader": 0.84}, "dipole_moment_D": 0.67, "highest_filled_level_eV": -6.62, "orbital_gap_eV": 3.63, "zero_point_energy_kJ_per_mol": 25.4, "entropy_at_298_K_J_per_mol_K": 230, "strongest_harmonic_infrared_bands_[cm⁻¹,km/mol]": [[786, 76], [1730, 846]], "atoms_Å": "Sn 0.000 0.000 0.000; H 1.169 0.105 -1.330; H 1.075 -1.102 0.882"}}, {"species": "HCl", "name": "hydrogen chloride", "formula": "HCl", "smiles": "Cl", "spin": "singlet"}], "run_times": ["search over shapes, conformers and spins, with the learned potential OrbMol-v2, 3 runs (2 to 5 atoms): 9 to 20 s each on 4 vCPUs (AMD EPYC).", "PBE0-D3(BJ) relaxations and vibrations, in the DFT code, 3 runs (2 to 5 atoms): 4 to 108 s each on 4 vCPUs (AMD EPYC).", "single points in four functionals, with PBE0's charges and bond orders, in the DFT code, 4 runs (2 to 5 atoms): 8 to 46 s each on 4 vCPUs (AMD EPYC).", "PBE0 single points without and with spin–orbit coupling, in the DFT code, 4 runs (2 to 5 atoms): 3 to 7 s each on 4 vCPUs (AMD EPYC).", "CCSD(T) in a triple-zeta basis, and MP2 in a quadruple-zeta one, in the DFT code, 2 runs (5 atoms): 12 to 15 s each on 8 vCPUs (AMD EPYC).", "CCSD(T) in a triple-zeta basis, and MP2 in a quadruple-zeta one, in the DFT code, 2 runs (2 to 3 atoms): 3 to 6 s each on 4 vCPUs (AMD EPYC).", "search for the saddle point, with the learned potential OrbMol-v2 (5 atoms): 50 s on 4 vCPUs (AMD EPYC).", "PBE0-D3(BJ) saddle search and vibrations, in the DFT code (5 atoms): 116 s on 4 vCPUs (AMD EPYC)."]}